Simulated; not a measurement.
{"formula": "Ag2CuPTe4", "space_group": "I-4", "property": "band gap", "method": {"name": "HSE06, without phonons or spin–orbit coupling, but for the values that name the coupling", "program": "dft", "known_error": "In our tests on 80 compounds of Cu or Ag, HSE06 missed the measured gap by 0.35 eV on average, and was usually too narrow."}, "notes": ["The change that spin–orbit coupling makes to the gap is from HSE06 made self-consistent with it.", "Coordinates of k are in the reciprocal axes of the conventional cell.", "The remaining notes are on the crystal's structure and ground state.", "r²SCAN+rVV10 puts Cu's and Ag's filled d levels too high, so such a compound's gap is typically 0.6 to 1.1 eV too narrow, and can close."], "caution": "Some of these results are doubtful; see the notes after them.", "values": {"band_gap_eV": 0.48, "gap_type": "indirect", "valence_top_at": "Γ", "conduction_bottom_at": "zone-boundary point k = (0.5, 0.5, 0)", "least_direct_gap_eV": 0.53, "least_direct_gap_at": "Γ", "band_gap_with_spin_orbit_eV": 0.34, "gap_type_with_spin_orbit": "indirect, but nearly direct", "least_direct_gap_with_spin_orbit_eV": 0.35}, "structure": {"cell": {"a": 6.273, "c": 11.466}, "sites": [["Ag", "2a", 0, 0, 0], ["Ag", "2c", 0, 0.5, 0.25], ["Cu", "2b", 0, 0, 0.5], ["P", "2d", 0, 0.5, 0.75], ["Te", "8g", 0.2169, 0.2558, 0.6222]], "relaxed_in": "r²SCAN+rVV10", "starting_structure": "a calculated one from the Alexandria database"}, "ground_state": {"method": "r²SCAN+rVV10", "program": "dft", "energy_above_hull_meV_per_atom": 88, "band_gap_eV": 0.0, "band_gap_with_spin_orbit_eV": 0.0, "magnetic_order": "none"}, "notes_on_the_results": {"notes": ["In so narrow a gap the coupling may have inverted the bands, which this calculation doesn't check."]}, "run_times": {"this_property": ["HSE06 single point with band energies, 2 runs (8 atoms, 75 k-points, bands at 3 k-points): 35 s each on 16 vCPUs (AMD EPYC).", "HSE06 single point (8 atoms, 75 k-points): 46 s on 16 vCPUs (AMD EPYC).", "HSE06+SOC single point with band energies, 4 runs (8 atoms, 75 k-points): from 2.7 min (bands at 1 k-point) to 3.3 min (bands at 3 k-points) on 32 vCPUs (AMD EPYC), summing to 12 min.", "Together these used 7.0 vCPU-hours."]}}